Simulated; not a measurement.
{"formula": "NiSi0.25Ge0.75", "space_group": "Pnma", "property": "random alloy", "of": {"alloy": "NiSi1-xGex", "x": 0.75}, "method": {"name": "r²SCAN on a special quasirandom cell of 64 atoms, at 0 K and without the entropy of mixing", "program": "The DFT code, and icet 4.0 for the arrangement", "known_error": "We have no test on such alloys, and in our tests on six alloys of two metals, the mixing energy missed the measured or fitted one by 17 meV per atom on average, and by 48 in Cu–Au."}, "notes": ["Neither end member was found to have moments, and the cell was calculated without spin.", "The formation energy is relative to ferromagnetic fcc Ni, diamond Ge and diamond Si."], "values": {"mixing_energy_meV_per_atom": 7.2, "interaction_parameter_eV_per_shared_site": 0.076, "formation_energy_eV_per_atom": -0.309, "density_g_per_cm3": 7.71, "volume_Å3_per_atom": 12.95, "volume_above_vegards_law_percent": 0.1}, "structure": {"cell": {"a": 5.258, "b": 3.418, "c": 5.763}, "sites": [["Ni", "4c", 0.0056, 0.25, 0.1922], [{"Si": 0.25, "Ge": 0.75}, "4c", 0.1879, 0.25, 0.5846]], "relaxed_in": "r²SCAN", "starting_structure": "one between the relaxed NiSi and NiGe, both begun in the structure of NiSi, which is a measured one from the Crystallography Open Database"}, "ground_state": {"method": "r²SCAN", "program": "dft", "energy_above_hull_meV_per_atom": 21}, "notes_on_the_results": {"notes": ["Among measured and predicted phases the hull is of NiGe (Pnma), Ni2Si (Pnma) and Ge, and lies 14 meV per atom below the end members in this structure, from which the mixing energy is taken.", "The mixing energy takes the end members on the cell's own k-points, and would be 7.1 meV per atom with them on their usual meshes. In our tests on small cells of metals, the k-points left errors of up to 4 meV per atom in the mixing energy.", "The structure is the supercell's average, in NiSi's symmetry, and the atoms lie up to 0.12 Å from its sites. A learned potential took the relaxation's first steps, and DFT finished it.", "Another structure of this formula, one from OQMD in space group Pm, lies 1 meV per atom above the crystal, which counts as a tie, and has nearly the same volume."]}, "run_times": {"this_property": ["r²SCAN single point, 12 runs (8 atoms): from 5 s (350 k-points, light settings) to 1.7 min (960 k-points) on 4 vCPUs, summing to 7.5 min.", "r²SCAN single point (64 atoms, 120 k-points): 14 min on 16 vCPUs (AMD EPYC).", "r²SCAN relaxation, 3 runs: from 40 s (8 atoms, 350 k-points, 7 steps) to 56 min (64 atoms, 4×4×4 k-mesh, 5 steps) on 16 vCPUs, summing to 57 min.", "r²SCAN single point with band energies, 2 runs (8 atoms): 8 s (480 k-points, bands at 390 k-points) and 9 s (400 k-points, bands at 345 k-points) on 16 vCPUs (AMD EPYC).", "The learned potential PET-OMat, first guess at the structure, which DFT may not use (8 atoms): 8 s on 4 vCPUs (AMD EPYC).", "The learned potential PET-MAD, relaxations of the shaken end members, with the choice of their supercell (64 atoms): 36 s on 4 vCPUs (AMD EPYC).", "icet and the learned potential PET-MAD, search for a special quasirandom structure, and its relaxation to start DFT from (64 atoms): 46 s on 4 vCPUs (AMD EPYC).", "Together these used 20 vCPU-hours.", "Its runs, timed or not, include those on its pure end members."]}}